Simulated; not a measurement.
{"formula": "SrMg2As2", "space_group": "P-3m1", "property": "point defect", "of": {"defect": "interstitial Sr"}, "method": {"name": "r²SCAN+rVV10 supercell at one k-point, searched from several starting structures in PBEsol, corrected for its size, and set against HSE06's band edges", "program": "VASP 6.6.1, with our DFT code for the band edges and the permittivity, and pydefect 0.10.1 for the correction"}, "notes": ["Charges from +2 to 0 were calculated, in a supercell of 50 atoms whose images lie 10.6 Å apart. There, at one mean-value k-point, away from Γ, VASP relaxed seven defect structures with PBEsol, and then, with r²SCAN+rVV10, the best at each charge that the defect held. A relaxation stops, often at its first step in the second functional, once it is predicted to gain under 4 meV more in the first or 8 meV in the second, and that gain is counted. One that runs out of steps may have up to 50 meV left. The size correction (after Kumagai and Oba) uses a static permittivity of 12.4 to 14.2 by axis.", "Only its likeliest places were calculated, so a lower one may have been missed. Only the nearest neighbours are listed, so longer bonds may be left out.", "The remaining notes are on the crystal's structure and ground state.", "The gap in r²SCAN+rVV10 is typically 20 to 30% too narrow, by our tests."], "caution": "Some of these results are doubtful; see the notes after them.", "values": {"host_band_gap_eV": 1.95, "stable_charges": [2, 1, 0], "further_charges_may_be_stable": true, "transition_levels": [{"charges": "+2/+1", "above_valence_band_eV": 1.83, "below_conduction_band_eV": 0.12, "kind": "shallow donor"}, {"charges": "+1/0", "above_valence_band_eV": 1.92, "below_conduction_band_eV": 0.03, "kind": "shallow donor"}], "formation_energy_with_fermi_level_at_valence_band_top_eV": {"+2": -0.28, "+1": 1.55, "0": 3.47}, "formation_energy_with_fermi_level_in_mid_gap_eV": 1.67, "growth_for_these_energies": {"favours_the_defect": "most", "chemical_potentials_from_elements_at_0_K_eV": {"Sr": -0.6}, "in_equilibrium_with": ["elemental Mg", "solid Sr₂MgAs₂ from OQMD"]}, "opposite_growth": {"chemical_potentials_from_elements_at_0_K_eV": {"Sr": -3.16}, "in_equilibrium_with": ["solid Mg₃As₂ from the Materials Project", "solid MgAs₄ from the Materials Project"], "adds_to_formation_energy_eV": 2.56}}, "structure": {"cell": {"a": 4.401, "c": 7.385}, "sites": [["Sr", "1a", 0, 0, 0], ["Mg", "2d", "1/3", "2/3", 0.3715], ["As", "2d", "1/3", "2/3", 0.738]], "relaxed_in": "r²SCAN+rVV10", "starting_structure": "a calculated one from the Materials Project"}, "ground_state": {"method": "r²SCAN+rVV10", "program": "our DFT code", "energy_above_hull_meV_per_atom": 0, "magnetic_order": "none"}, "notes_on_the_results": {"notes": ["Aligned by the mean electrostatic potential, HSE06's valence-band top lies 0.21 eV below r²SCAN+rVV10's, and its conduction-band bottom 0.06 eV above r²SCAN+rVV10's, whose gap is 1.68 eV with the supercell's settings. Unless it is said below, a deep level stays put while those edges move, so its depth changes by that edge's shift.", "The level (+2/+1) is shallow: no deeper state of its electron was found by a search that began in PBEsol, and a hydrogen-like model with a calculated band mass of 0.38 free-electron masses binds it by roughly 0.12 eV. The level (+1/0) is shallow: no deeper state of its electron was found by a search that began in PBEsol, and a hydrogen-like model with a calculated band mass of 0.38 free-electron masses binds it by roughly 0.03 eV.", "At a charge of +2, it has 6 Mg at 2.99 Å, 6 As at 3.05 Å and 2 Sr at 3.77 Å.", "From its element at 0 K, whatever else that would form, it costs 0.60 eV less.", "No run was made at a negative charge, since the search stops where PBEsol shows no level of the defect's own for more electrons, so such a state isn't ruled out.", "With the Fermi level less than 0.14 eV above the valence-band top its energy is below zero, so it would form until it had pushed the Fermi level back."], "on_the_method": {"known_error": "This sort of defect wasn't checked systematically, but donors' levels deeper than 0.1 eV were 0.4 eV from measured ones on average, and anion vacancies' 0.6 eV; formation energies were 0.5 eV off for Schottky and Frenkel pairs, nearly all in halides, and a like calculation of neutral oxygen vacancies was 0.8 eV off."}}, "run_times": {"this_property": ["Our DFT code, r²SCAN single point, 2 runs (5 atoms): 6 s (75 k-points) and 7 s (375 k-points) on 4 vCPUs (AMD EPYC).", "Our DFT code, r²SCAN single point with band energies, 2 runs (5 atoms, 75 k-points): 7 s (bands at 25 k-points) and 9 s (bands at 69 k-points) on 4 vCPUs (AMD EPYC).", "Our DFT code, HSE06 single point with band energies (5 atoms, 75 k-points, bands at 4 k-points): 20 s on 16 vCPUs (AMD EPYC).", "Our DFT code, r²SCAN single point with band energies (5 atoms, 196 k-points, bands at 4 k-points): 6 s on 4 vCPUs (AMD EPYC).", "Our DFT code, r²SCAN DFPT Γ-point phonons, permittivity and Born charges with their ground state (5 atoms, 144 k-points, 320-point k-mesh for the density and further k-points of its own for the field's response): 20 s on 16 vCPUs (AMD EPYC).", "pydefect, finite-size charge corrections, 7 runs: 2 to 3 s each on 4 vCPUs, summing to 17 s.", "Its runs, timed or not, include those on the perfect crystal, and any on an element, but not those behind its hull of competing phases."]}}